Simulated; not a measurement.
{"material": "amorphous Ta₀.₇In₀.₃O₂.₂ on GaN", "family": "amorphous insulators on GaN and silicon carbide", "design": {"channel": "GaN", "host": "Ta", "guest": "In", "share": 0.3, "nitrogen": 0}, "what": "one periodic stack of amorphous Ta₀.₇In₀.₃O₂.₂ and GaN(0001), with two interfaces", "formula": "Ga120In10Ta24H18N120O84", "method": "Quenched from the melt with the learned potential PET-MAD, and partly relaxed in r²SCAN with the channel's inner planes held. The barriers use this stack's line-up, HSE06 edges for the channel, and dielectric-dependent PBE0 edges for the vibrating glass. The channel is two mirrored halves, whose backs are capped with hydrogen and face each other across a gap.", "check_against_measurements": {"summary": "Barriers for holes were compared with 18 photoemission values from three groups, mostly of simple oxides on GaN. A change of insulator within one group's values was 0.63 eV off, against 1.03 eV for predicting no change, but among the metal oxides alone it was hardly better than predicting no change. Barriers for electrons failed the same check (1.6 eV off, no better than no change), and oxynitrides, the interface's own dipole and the other properties are unchecked.", "properties": {"barrier for holes": {"bar": "missed, with an error in a change of 0.63 eV, where 0.5 was allowed and predicting no change gives 1.03", "least_change_taken_as_resolved": "0.65 eV"}}, "failed": {"barrier for electrons": "an error in a change of 1.63 eV, against a bar of 0.50 and 1.60 for predicting no change"}}, "known_limit": "Against 12 measured cases on GaN and SiC, ten of this method's conduction edges were within about 0.8 eV, as often high as low. MgO's was about 3 eV too low, and that of an oxide of Al and Ti 1.5 eV too high. So a change in the barrier for electrons between insulators was no better than predicting none.", "caveats": ["By our own rule, a cell is partly crystallised if its cations' strongest Bragg peak is over half a perfect crystal's. Glassy ones have 0.15 to 0.4 of it, and some lie between.", "The hybrid's gaps of these glasses can miss those of real films by about 2 eV either way. Silica's is 9.9 eV against a measured 8.9 (Afanas'ev and Stesmans, 2000), and MgO's barriers on GaN are 2.3 eV for holes and 0.1 for electrons, against a measured 1.2 and 2.8 (Supardan and colleagues, 2019)."], "against_photoemission": "This very pair wasn't compared. In the check's Ta₂O₅ on GaN, the insulator's conduction edge over the channel's valence edge is 0.78 eV above one group's measured value, and the barrier for holes is 0.44 eV above one group's measured value. This design may miss by another amount.", "quench_ps": 14.7, "partly_crystallised": false, "strongest_bragg_peak_of_the_cations": 0.266, "barriers_ev": {"electrons": 0.904, "holes": 1.353}, "r2scan_gap_at_one_k_point_ev": 2.294, "largest_force_left_ev_angstrom": 0.062, "structure_from_learned_potential": {"lattice_angstrom": [[9.567, 5.524, 0.0], [-9.567, 5.524, 0.0], [0.0, 0.0, 46.794]], "sites_fractional": [["Ga", 0.9962, 0.5018, 0.5995], ["Ga", 0.1644, 0.8393, 0.5985], ["Ga", 0.9926, 0.0015, 0.5996], ["Ga", 0.1593, 0.3336, 0.6007], ["Ga", 0.3298, 0.6708, 0.6], ["Ga", 0.3339, 0.1744, 0.5997], ["Ga", 0.4996, 0.5048, 0.5979], ["Ga", 0.662, 0.8353, 0.5966], ["Ga", 0.4975, 0.0032, 0.6002], ["Ga", 0.66, 0.3354, 0.6017], ["Ga", 0.8319, 0.6694, 0.6004], ["Ga", 0.831, 0.1686, 0.5993], ["N", 0.162, 0.6692, 0.586], ["N", 0.3329, 0.0067, 0.5859], ["N", 0.1627, 0.168, 0.5866], ["N", 0.328, 0.502, 0.5871], ["N", 0.4947, 0.8358, 0.5852], ["N", 0.4989, 0.3372, 0.5848], ["N", 0.6681, 0.6712, 0.5851], ["N", 0.8297, 0.0034, 0.5846], ["N", 0.6642, 0.1702, 0.587], ["N", 0.8281, 0.5006, 0.587], ["N", 0.9967, 0.8367, 0.5861], ["N", 0.996, 0.3352, 0.5854], ["Ga", 0.1659, 0.6666, 0.5443], ["Ga", 0.3338, 0.0014, 0.5443], ["Ga", 0.1664, 0.1669, 0.5447], ["Ga", 0.3321, 0.5, 0.5447], ["Ga", 0.4988, 0.8338, 0.5439], ["Ga", 0.5002, 0.3333, 0.544], ["Ga", 0.6675, 0.6671, 0.5438], ["Ga", 0.8336, 0.0011, 0.5436], ["Ga", 0.6663, 0.1674, 0.5449], ["Ga", 0.8321, 0.4995, 0.5449], ["Ga", 0.9994, 0.8338, 0.5443], ["Ga", 0.9996, 0.3334, 0.5442], ["N", 0.0, 0.5, 0.5304], ["N", 0.1667, 0.8333, 0.5304], ["N", 0.0, 0.0, 0.5304], ["N", 0.1667, 0.3333, 0.5304], ["N", 0.3333, 0.6667, 0.5304], ["N", 0.3333, 0.1667, 0.5304], ["N", 0.5, 0.5, 0.5304], ["N", 0.6667, 0.8333, 0.5304], ["N", 0.5, 0.0, 0.5304], ["N", 0.6667, 0.3333, 0.5304], ["N", 0.8333, 0.6667, 0.5304], ["N", 0.8333, 0.1667, 0.5304], ["Ga", 0.0, 0.5, 0.4886], ["Ga", 0.1667, 0.8333, 0.4886], ["Ga", 0.0, 0.0, 0.4886], ["Ga", 0.1667, 0.3333, 0.4886], ["Ga", 0.3333, 0.6667, 0.4886], ["Ga", 0.3333, 0.1667, 0.4886], ["Ga", 0.5, 0.5, 0.4886], ["Ga", 0.6667, 0.8333, 0.4886], ["Ga", 0.5, 0.0, 0.4886], ["Ga", 0.6667, 0.3333, 0.4886], ["Ga", 0.8333, 0.6667, 0.4886], ["Ga", 0.8333, 0.1667, 0.4886], ["N", 0.1667, 0.6667, 0.4749], ["N", 0.3333, 1.0, 0.4749], ["N", 0.1667, 0.1667, 0.4749], ["N", 0.3333, 0.5, 0.4749], ["N", 0.5, 0.8333, 0.4749], ["N", 0.5, 0.3333, 0.4749], ["N", 0.6667, 0.6667, 0.4749], ["N", 0.8333, 1.0, 0.4749], ["N", 0.6667, 0.1667, 0.4749], ["N", 0.8333, 0.5, 0.4749], ["N", 0.0, 0.8333, 0.4749], ["N", 1.0, 0.3333, 0.4749], ["Ga", 0.1667, 0.6667, 0.4331], ["Ga", 0.3333, 1.0, 0.4331], ["Ga", 0.1667, 0.1667, 0.4331], ["Ga", 0.3333, 0.5, 0.4331], ["Ga", 0.5, 0.8333, 0.4331], ["Ga", 0.5, 0.3333, 0.4331], ["Ga", 0.6667, 0.6667, 0.4331], ["Ga", 0.8333, 1.0, 0.4331], ["Ga", 0.6667, 0.1667, 0.4331], ["Ga", 0.8333, 0.5, 0.4331], ["Ga", 0.0, 0.8333, 0.4331], ["Ga", 1.0, 0.3333, 0.4331], ["N", 0.0, 0.5, 0.4194], ["N", 0.1667, 0.8333, 0.4194], ["N", 0.0, 0.0, 0.4194], ["N", 0.1667, 0.3333, 0.4194], ["N", 0.3333, 0.6667, 0.4194], ["N", 0.3333, 0.1667, 0.4194], ["N", 0.5, 0.5, 0.4194], ["N", 0.6667, 0.8333, 0.4194], ["N", 0.5, 0.0, 0.4194], ["N", 0.6667, 0.3333, 0.4194], ["N", 0.8333, 0.6667, 0.4194], ["N", 0.8333, 0.1667, 0.4194], ["Ga", 0.0, 0.5, 0.3776], ["Ga", 0.1667, 0.8333, 0.3776], ["Ga", 0.0, 0.0, 0.3776], ["Ga", 0.1667, 0.3333, 0.3776], ["Ga", 0.3333, 0.6667, 0.3776], ["Ga", 0.3333, 0.1667, 0.3776], ["Ga", 0.5, 0.5, 0.3776], ["Ga", 0.6667, 0.8333, 0.3776], ["Ga", 0.5, 0.0, 0.3776], ["Ga", 0.6667, 0.3333, 0.3776], ["Ga", 0.8333, 0.6667, 0.3776], ["Ga", 0.8333, 0.1667, 0.3776], ["N", 0.1667, 0.6667, 0.3639], ["N", 0.3333, 1.0, 0.3639], ["N", 0.1667, 0.1667, 0.3639], ["N", 0.3333, 0.5, 0.3639], ["N", 0.5, 0.8333, 0.3639], ["N", 0.5, 0.3333, 0.3639], ["N", 0.6667, 0.6667, 0.3639], ["N", 0.8333, 1.0, 0.3639], ["N", 0.6667, 0.1667, 0.3639], ["N", 0.8333, 0.5, 0.3639], ["N", 0.0, 0.8333, 0.3639], ["N", 1.0, 0.3333, 0.3639], ["H", 0.3333, 1.0, 0.3421], ["H", 0.1667, 0.1667, 0.3421], ["H", 0.3333, 0.5, 0.3421], ["H", 0.5, 0.8333, 0.3421], ["H", 0.6667, 0.6667, 0.3421], ["H", 0.6667, 0.1667, 0.3421], ["H", 0.8333, 0.5, 0.3421], ["H", 0.0, 0.8333, 0.3421], ["H", 1.0, 0.3333, 0.3421], ["Ga", 0.0053, 0.5011, 0.0001], ["Ga", 0.1685, 0.8311, 0.0006], ["Ga", 0.0033, 0.9994, 0.0007], ["Ga", 0.1644, 0.3322, 0.0019], ["Ga", 0.3375, 0.67, 0.0005], ["Ga", 0.3329, 0.1657, 0.9993], ["Ga", 0.5019, 0.499, 0.0003], ["Ga", 0.6681, 0.8323, 0.0015], ["Ga", 0.5066, 0.0018, 0.9992], ["Ga", 0.6679, 0.3325, 0.0008], ["Ga", 0.8355, 0.6702, 0.0008], ["Ga", 0.8381, 0.1696, 0.9991], ["N", 0.1701, 0.6674, 0.0143], ["N", 0.3375, 0.9997, 0.0127], ["N", 0.169, 0.1673, 0.0143], ["N", 0.3353, 0.5009, 0.0129], ["N", 0.5029, 0.8354, 0.0143], ["N", 0.4994, 0.3316, 0.0132], ["N", 0.6666, 0.6652, 0.0148], ["N", 0.8359, 0.001, 0.0129], ["N", 0.6702, 0.1668, 0.014], ["N", 0.8363, 0.5017, 0.0126], ["N", 0.0033, 0.8321, 0.0146], ["N", 0.9988, 0.3343, 0.015], ["Ga", 0.1671, 0.6668, 0.0556], ["Ga", 0.3344, 0.0001, 0.0549], ["Ga", 0.1673, 0.1666, 0.0556], ["Ga", 0.3338, 0.5004, 0.0552], ["Ga", 0.5003, 0.834, 0.0556], ["Ga", 0.4996, 0.3328, 0.0552], ["Ga", 0.6666, 0.6664, 0.0559], ["Ga", 0.834, 0.0007, 0.0551], ["Ga", 0.6672, 0.1662, 0.0553], ["Ga", 0.8341, 0.5003, 0.055], ["Ga", 0.0005, 0.8331, 0.0558], ["Ga", 0.9992, 0.3333, 0.0559], ["N", 0.0, 0.5, 0.0692], ["N", 0.1667, 0.8333, 0.0692], ["N", 0.0, 0.0, 0.0692], ["N", 0.1667, 0.3333, 0.0692], ["N", 0.3333, 0.6667, 0.0692], ["N", 0.3333, 0.1667, 0.0692], ["N", 0.5, 0.5, 0.0692], ["N", 0.6667, 0.8333, 0.0692], ["N", 0.5, 0.0, 0.0692], ["N", 0.6667, 0.3333, 0.0692], ["N", 0.8333, 0.6667, 0.0692], ["N", 0.8333, 0.1667, 0.0692], ["Ga", 0.0, 0.5, 0.111], ["Ga", 0.1667, 0.8333, 0.111], ["Ga", 0.0, 0.0, 0.111], ["Ga", 0.1667, 0.3333, 0.111], ["Ga", 0.3333, 0.6667, 0.111], ["Ga", 0.3333, 0.1667, 0.111], ["Ga", 0.5, 0.5, 0.111], ["Ga", 0.6667, 0.8333, 0.111], ["Ga", 0.5, 0.0, 0.111], ["Ga", 0.6667, 0.3333, 0.111], ["Ga", 0.8333, 0.6667, 0.111], ["Ga", 0.8333, 0.1667, 0.111], ["N", 0.1667, 0.6667, 0.1247], ["N", 0.3333, 1.0, 0.1247], ["N", 0.1667, 0.1667, 0.1247], ["N", 0.3333, 0.5, 0.1247], ["N", 0.5, 0.8333, 0.1247], ["N", 0.5, 0.3333, 0.1247], ["N", 0.6667, 0.6667, 0.1247], ["N", 0.8333, 1.0, 0.1247], ["N", 0.6667, 0.1667, 0.1247], ["N", 0.8333, 0.5, 0.1247], ["N", 0.0, 0.8333, 0.1247], ["N", 1.0, 0.3333, 0.1247], ["Ga", 0.1667, 0.6667, 0.1665], ["Ga", 0.3333, 1.0, 0.1665], ["Ga", 0.1667, 0.1667, 0.1665], ["Ga", 0.3333, 0.5, 0.1665], ["Ga", 0.5, 0.8333, 0.1665], ["Ga", 0.5, 0.3333, 0.1665], ["Ga", 0.6667, 0.6667, 0.1665], ["Ga", 0.8333, 1.0, 0.1665], ["Ga", 0.6667, 0.1667, 0.1665], ["Ga", 0.8333, 0.5, 0.1665], ["Ga", 0.0, 0.8333, 0.1665], ["Ga", 1.0, 0.3333, 0.1665], ["N", 0.0, 0.5, 0.1802], ["N", 0.1667, 0.8333, 0.1802], ["N", 0.0, 0.0, 0.1802], ["N", 0.1667, 0.3333, 0.1802], ["N", 0.3333, 0.6667, 0.1802], ["N", 0.3333, 0.1667, 0.1802], ["N", 0.5, 0.5, 0.1802], ["N", 0.6667, 0.8333, 0.1802], ["N", 0.5, 0.0, 0.1802], ["N", 0.6667, 0.3333, 0.1802], ["N", 0.8333, 0.6667, 0.1802], ["N", 0.8333, 0.1667, 0.1802], ["Ga", 0.0, 0.5, 0.222], ["Ga", 0.1667, 0.8333, 0.222], ["Ga", 0.0, 0.0, 0.222], ["Ga", 0.1667, 0.3333, 0.222], ["Ga", 0.3333, 0.6667, 0.222], ["Ga", 0.3333, 0.1667, 0.222], ["Ga", 0.5, 0.5, 0.222], ["Ga", 0.6667, 0.8333, 0.222], ["Ga", 0.5, 0.0, 0.222], ["Ga", 0.6667, 0.3333, 0.222], ["Ga", 0.8333, 0.6667, 0.222], ["Ga", 0.8333, 0.1667, 0.222], ["N", 0.1667, 0.6667, 0.2357], ["N", 0.3333, 1.0, 0.2357], ["N", 0.1667, 0.1667, 0.2357], ["N", 0.3333, 0.5, 0.2357], ["N", 0.5, 0.8333, 0.2357], ["N", 0.5, 0.3333, 0.2357], ["N", 0.6667, 0.6667, 0.2357], ["N", 0.8333, 1.0, 0.2357], ["N", 0.6667, 0.1667, 0.2357], ["N", 0.8333, 0.5, 0.2357], ["N", 0.0, 0.8333, 0.2357], ["N", 1.0, 0.3333, 0.2357], ["H", 0.3333, 1.0, 0.2575], ["H", 0.1667, 0.1667, 0.2575], ["H", 0.3333, 0.5, 0.2575], ["H", 0.5, 0.8333, 0.2575], ["H", 0.6667, 0.6667, 0.2575], ["H", 0.6667, 0.1667, 0.2575], ["H", 0.8333, 0.5, 0.2575], ["H", 0.0, 0.8333, 0.2575], ["H", 1.0, 0.3333, 0.2575], ["O", 0.1246, 0.3175, 0.9642], ["Ta", 0.177, 0.6612, 0.9342], ["O", 0.1508, 0.3047, 0.8549], ["O", 0.2245, 0.5068, 0.7466], ["O", 0.9669, 0.0082, 0.6387], ["O", 0.1478, 0.9113, 0.7412], ["O", 0.1528, 0.0308, 0.6895], ["O", 0.3481, 0.7063, 0.9612], ["O", 0.3876, 0.9515, 0.8563], ["O", 0.6459, 0.8768, 0.865], ["O", 0.1166, 0.3098, 0.6394], ["O", 0.0762, 0.0013, 0.9073], ["Ta", 0.4508, 0.0377, 0.8183], ["Ta", 0.6599, 0.6491, 0.9399], ["O", 0.1804, 0.2935, 0.9138], ["O", 0.4759, 0.8844, 0.8071], ["O", 0.6406, 0.8034, 0.9623], ["O", 0.7327, 0.5934, 0.9075], ["In", 0.8969, 0.8768, 0.831], ["Ta", 0.9524, 0.1437, 0.7281], ["O", 0.1812, 0.1575, 0.812], ["Ta", 0.4935, 0.3749, 0.6625], ["O", 0.826, 0.9699, 0.739], ["Ta", 0.3119, 0.8377, 0.6591], ["O", 0.6591, 0.3075, 0.962], ["O", 0.8655, 0.4724, 0.8667], ["Ta", 0.4129, 0.1024, 0.8811], ["Ta", 0.5037, 0.3869, 0.7543], ["In", 0.3234, 0.0814, 0.7119], ["O", 0.3342, 0.3759, 0.6822], ["O", 0.3999, 0.5962, 0.8098], ["O", 0.1849, 0.73, 0.6891], ["In", 0.7499, 0.3358, 0.8335], ["O", 0.4379, 0.4427, 0.8424], ["O", 0.4995, 0.2446, 0.6914], ["O", 0.2978, 0.0034, 0.7991], ["O", 0.4408, 0.4711, 0.7303], ["O", 0.0493, 0.6917, 0.9105], ["O", 0.939, 0.9, 0.7885], ["Ta", 0.8925, 0.6246, 0.8862], ["O", 0.5569, 0.7867, 0.7546], ["O", 0.9648, 0.1518, 0.6868], ["O", 0.4228, 0.3755, 0.7912], ["O", 0.8589, 0.6772, 0.6396], ["In", 0.6142, 0.1584, 0.6711], ["O", 0.2889, 0.1694, 0.8741], ["O", 0.6678, 0.8573, 0.6354], ["O", 0.1871, 0.8623, 0.6376], ["O", 0.7638, 0.1726, 0.854], ["O", 0.5696, 0.7233, 0.9146], ["Ta", 0.7786, 0.0531, 0.8778], ["In", 0.5204, 0.8869, 0.72], ["O", 0.8459, 0.1928, 0.9596], ["Ta", 0.7246, 0.2462, 0.7618], ["O", 0.8152, 0.6915, 0.9623], ["O", 0.8186, 0.3033, 0.6847], ["Ta", 0.1166, 0.1648, 0.8852], ["Ta", 0.0264, 0.3191, 0.9326], ["O", 0.9442, 0.6965, 0.7052], ["O", 0.3719, 0.1928, 0.7506], ["O", 0.8274, 0.1615, 0.6399], ["O", 0.3101, 0.1372, 0.9602], ["Ta", 0.0616, 0.4703, 0.7754], ["O", 0.1199, 0.4322, 0.6923], ["Ta", 0.5747, 0.5363, 0.8139], ["Ta", 0.8194, 0.6826, 0.6777], ["O", 0.0253, 0.9809, 0.963], ["In", 0.5052, 0.7627, 0.8364], ["In", 0.7408, 0.8007, 0.7679], ["O", 0.1401, 0.5003, 0.9143], ["Ta", 0.5157, 0.8398, 0.9343], ["Ta", 0.976, 0.342, 0.6638], ["O", 0.4827, 0.9995, 0.6399], ["O", 0.4178, 0.9694, 0.6927], ["O", 0.682, 0.7443, 0.8185], ["O", 0.5214, 0.5055, 0.9603], ["O", 0.527, 0.5154, 0.6361], ["O", 0.9084, 0.272, 0.7477], ["O", 0.7053, 0.4915, 0.8233], ["O", 0.5251, 0.2034, 0.8442], ["O", 0.9319, 0.0316, 0.8603], ["Ta", 0.2512, 0.3416, 0.8211], ["O", 0.3412, 0.2202, 0.6382], ["O", 0.3516, 0.7806, 0.9128], ["Ta", 0.3018, 0.5011, 0.7092], ["O", 0.9899, 0.4766, 0.6386], ["O", 0.048, 0.5195, 0.9614], ["O", 0.6398, 0.5791, 0.7724], ["O", 0.0197, 0.5746, 0.7462], ["O", 0.4119, 0.6807, 0.6988], ["O", 0.11, 0.1714, 0.7453], ["O", 0.1314, 0.3681, 0.7965], ["Ta", 0.1691, 0.986, 0.9407], ["O", 0.3096, 0.7949, 0.7415], ["O", 0.6214, 0.088, 0.7417], ["O", 0.5469, 0.0061, 0.9595], ["O", 0.3052, 0.992, 0.9114], ["O", 0.9358, 0.1551, 0.9049], ["O", 0.6559, 0.014, 0.9125], ["O", 0.8551, 0.3308, 0.9184], ["O", 0.1664, 0.8227, 0.9596], ["O", 0.65, 0.5254, 0.6857], ["O", 0.1653, 0.6294, 0.7952], ["In", 0.1593, 0.0464, 0.7742], ["O", 0.6732, 0.001, 0.6868], ["Ta", 0.7946, 0.9795, 0.6608], ["Ta", 0.124, 0.7418, 0.7264], ["Ta", 0.6892, 0.2019, 0.9356], ["O", 0.5719, 0.2039, 0.9048], ["O", 0.6215, 0.1769, 0.7966], ["O", 0.6223, 0.3197, 0.6408], ["O", 0.8754, 0.3785, 0.7932], ["In", 0.153, 0.1638, 0.6612], ["O", 0.8, 0.8384, 0.6845], ["In", 0.3661, 0.7077, 0.7755], ["O", 0.9309, 0.7588, 0.8594], ["O", 0.3296, 0.7038, 0.6388], ["O", 0.6678, 0.3678, 0.748]]}, "structure_after_r2scan": {"lattice_angstrom": [[9.567, 5.524, 0.0], [-9.567, 5.524, 0.0], [0.0, 0.0, 46.794]], "sites_fractional": [["Ga", 0.9972, 0.4989, 0.5997], ["Ga", 0.1659, 0.8363, 0.5986], ["Ga", 0.9941, 0.999, 0.5992], ["Ga", 0.1602, 0.3309, 0.6003], ["Ga", 0.3311, 0.6681, 0.5997], ["Ga", 0.3351, 0.1721, 0.5993], ["Ga", 0.501, 0.5025, 0.598], ["Ga", 0.6634, 0.8333, 0.5965], ["Ga", 0.4985, 0.0006, 0.6001], ["Ga", 0.6611, 0.3325, 0.6013], ["Ga", 0.8334, 0.6668, 0.6004], ["Ga", 0.8322, 0.1659, 0.5994], ["N", 0.163, 0.6665, 0.5861], ["N", 0.3338, 0.0041, 0.5859], ["N", 0.164, 0.1659, 0.5863], ["N", 0.3295, 0.4995, 0.587], ["N", 0.496, 0.8337, 0.5852], ["N", 0.5002, 0.3353, 0.5848], ["N", 0.6693, 0.669, 0.5853], ["N", 0.8311, 0.0015, 0.5846], ["N", 0.6654, 0.1677, 0.5869], ["N", 0.8295, 0.4982, 0.587], ["N", 0.9983, 0.8342, 0.5862], ["N", 0.9967, 0.3328, 0.5854], ["Ga", 0.166, 0.6663, 0.5443], ["Ga", 0.3339, 0.0011, 0.5443], ["Ga", 0.1665, 0.1667, 0.5445], ["Ga", 0.3323, 0.4997, 0.5446], ["Ga", 0.499, 0.8337, 0.5438], ["Ga", 0.5004, 0.3332, 0.5439], ["Ga", 0.6677, 0.6669, 0.5438], ["Ga", 0.8337, 0.001, 0.5436], ["Ga", 0.6666, 0.1671, 0.5448], ["Ga", 0.8324, 0.4993, 0.5449], ["Ga", 0.9996, 0.8334, 0.5443], ["Ga", 0.9996, 0.3331, 0.5441], ["N", 0.0, 0.5, 0.5304], ["N", 0.1667, 0.8333, 0.5304], ["N", 0.0, 0.0, 0.5304], ["N", 0.1667, 0.3333, 0.5304], ["N", 0.3333, 0.6667, 0.5304], ["N", 0.3333, 0.1667, 0.5304], ["N", 0.5, 0.5, 0.5304], ["N", 0.6667, 0.8333, 0.5304], ["N", 0.5, 0.0, 0.5304], ["N", 0.6667, 0.3333, 0.5304], ["N", 0.8333, 0.6667, 0.5304], ["N", 0.8333, 0.1667, 0.5304], ["Ga", 0.0, 0.5, 0.4886], ["Ga", 0.1667, 0.8333, 0.4886], ["Ga", 0.0, 0.0, 0.4886], ["Ga", 0.1667, 0.3333, 0.4886], ["Ga", 0.3333, 0.6667, 0.4886], ["Ga", 0.3333, 0.1667, 0.4886], ["Ga", 0.5, 0.5, 0.4886], ["Ga", 0.6667, 0.8333, 0.4886], ["Ga", 0.5, 0.0, 0.4886], ["Ga", 0.6667, 0.3333, 0.4886], ["Ga", 0.8333, 0.6667, 0.4886], ["Ga", 0.8333, 0.1667, 0.4886], ["N", 0.1667, 0.6667, 0.4749], ["N", 0.3333, 1.0, 0.4749], ["N", 0.1667, 0.1667, 0.4749], ["N", 0.3333, 0.5, 0.4749], ["N", 0.5, 0.8333, 0.4749], ["N", 0.5, 0.3333, 0.4749], ["N", 0.6667, 0.6667, 0.4749], ["N", 0.8333, 1.0, 0.4749], ["N", 0.6667, 0.1667, 0.4749], ["N", 0.8333, 0.5, 0.4749], ["N", 0.0, 0.8333, 0.4749], ["N", 1.0, 0.3333, 0.4749], ["Ga", 0.1667, 0.6667, 0.4331], ["Ga", 0.3333, 1.0, 0.4331], ["Ga", 0.1667, 0.1667, 0.4331], ["Ga", 0.3333, 0.5, 0.4331], ["Ga", 0.5, 0.8333, 0.4331], ["Ga", 0.5, 0.3333, 0.4331], ["Ga", 0.6667, 0.6667, 0.4331], ["Ga", 0.8333, 1.0, 0.4331], ["Ga", 0.6667, 0.1667, 0.4331], ["Ga", 0.8333, 0.5, 0.4331], ["Ga", 0.0, 0.8333, 0.4331], ["Ga", 1.0, 0.3333, 0.4331], ["N", 0.0, 0.5, 0.4194], ["N", 0.1667, 0.8333, 0.4194], ["N", 0.0, 0.0, 0.4194], ["N", 0.1667, 0.3333, 0.4194], ["N", 0.3333, 0.6667, 0.4194], ["N", 0.3333, 0.1667, 0.4194], ["N", 0.5, 0.5, 0.4194], ["N", 0.6667, 0.8333, 0.4194], ["N", 0.5, 0.0, 0.4194], ["N", 0.6667, 0.3333, 0.4194], ["N", 0.8333, 0.6667, 0.4194], ["N", 0.8333, 0.1667, 0.4194], ["Ga", 0.0, 0.5, 0.3776], ["Ga", 0.1667, 0.8333, 0.3776], ["Ga", 0.0, 0.0, 0.3776], ["Ga", 0.1667, 0.3333, 0.3776], ["Ga", 0.3333, 0.6667, 0.3776], ["Ga", 0.3333, 0.1667, 0.3776], ["Ga", 0.5, 0.5, 0.3776], ["Ga", 0.6667, 0.8333, 0.3776], ["Ga", 0.5, 0.0, 0.3776], ["Ga", 0.6667, 0.3333, 0.3776], ["Ga", 0.8333, 0.6667, 0.3776], ["Ga", 0.8333, 0.1667, 0.3776], ["N", 0.1667, 0.6667, 0.3639], ["N", 0.3333, 1.0, 0.3639], ["N", 0.1667, 0.1667, 0.3639], ["N", 0.3333, 0.5, 0.3639], ["N", 0.5, 0.8333, 0.3639], ["N", 0.5, 0.3333, 0.3639], ["N", 0.6667, 0.6667, 0.3639], ["N", 0.8333, 1.0, 0.3639], ["N", 0.6667, 0.1667, 0.3639], ["N", 0.8333, 0.5, 0.3639], ["N", 0.0, 0.8333, 0.3639], ["N", 1.0, 0.3333, 0.3639], ["H", 0.3333, 1.0, 0.3421], ["H", 0.1667, 0.1667, 0.3421], ["H", 0.3333, 0.5, 0.3421], ["H", 0.5, 0.8333, 0.3421], ["H", 0.6667, 0.6667, 0.3421], ["H", 0.6667, 0.1667, 0.3421], ["H", 0.8333, 0.5, 0.3421], ["H", 0.0, 0.8333, 0.3421], ["H", 1.0, 0.3333, 0.3421], ["Ga", 0.0056, 0.5003, 0.9997], ["Ga", 0.168, 0.8307, 0.0005], ["Ga", 0.0032, 0.9985, 0.0004], ["Ga", 0.164, 0.3311, 0.0015], ["Ga", 0.3372, 0.6696, 0.0004], ["Ga", 0.3328, 0.1652, 0.9994], ["Ga", 0.501, 0.4977, 0.0004], ["Ga", 0.6676, 0.831, 0.0014], ["Ga", 0.5067, 0.0011, 0.9991], ["Ga", 0.6674, 0.3313, 0.0006], ["Ga", 0.8348, 0.6692, 0.0005], ["Ga", 0.8377, 0.1687, 0.9991], ["N", 0.1699, 0.6671, 0.0141], ["N", 0.3375, 0.9991, 0.0126], ["N", 0.1687, 0.1666, 0.0142], ["N", 0.3346, 0.5002, 0.0128], ["N", 0.5029, 0.8348, 0.0143], ["N", 0.4996, 0.3308, 0.0133], ["N", 0.6661, 0.664, 0.0148], ["N", 0.8358, 0.0001, 0.0128], ["N", 0.6702, 0.1661, 0.0139], ["N", 0.8364, 0.5008, 0.0123], ["N", 0.0027, 0.8311, 0.0145], ["N", 0.9989, 0.3337, 0.0148], ["Ga", 0.1669, 0.6668, 0.0556], ["Ga", 0.3343, 0.9999, 0.0549], ["Ga", 0.1671, 0.1665, 0.0556], ["Ga", 0.3336, 0.5003, 0.0552], ["Ga", 0.5003, 0.834, 0.0556], ["Ga", 0.4996, 0.3327, 0.0553], ["Ga", 0.6666, 0.6663, 0.0559], ["Ga", 0.8339, 0.0006, 0.0551], ["Ga", 0.6672, 0.1661, 0.0553], ["Ga", 0.8342, 0.5003, 0.0549], ["Ga", 0.0004, 0.833, 0.0557], ["Ga", 0.9992, 0.3333, 0.0558], ["N", 0.0, 0.5, 0.0692], ["N", 0.1667, 0.8333, 0.0692], ["N", 0.0, 0.0, 0.0692], ["N", 0.1667, 0.3333, 0.0692], ["N", 0.3333, 0.6667, 0.0692], ["N", 0.3333, 0.1667, 0.0692], ["N", 0.5, 0.5, 0.0692], ["N", 0.6667, 0.8333, 0.0692], ["N", 0.5, 0.0, 0.0692], ["N", 0.6667, 0.3333, 0.0692], ["N", 0.8333, 0.6667, 0.0692], ["N", 0.8333, 0.1667, 0.0692], ["Ga", 0.0, 0.5, 0.111], ["Ga", 0.1667, 0.8333, 0.111], ["Ga", 0.0, 0.0, 0.111], ["Ga", 0.1667, 0.3333, 0.111], ["Ga", 0.3333, 0.6667, 0.111], ["Ga", 0.3333, 0.1667, 0.111], ["Ga", 0.5, 0.5, 0.111], ["Ga", 0.6667, 0.8333, 0.111], ["Ga", 0.5, 0.0, 0.111], ["Ga", 0.6667, 0.3333, 0.111], ["Ga", 0.8333, 0.6667, 0.111], ["Ga", 0.8333, 0.1667, 0.111], ["N", 0.1667, 0.6667, 0.1247], ["N", 0.3333, 1.0, 0.1247], ["N", 0.1667, 0.1667, 0.1247], ["N", 0.3333, 0.5, 0.1247], ["N", 0.5, 0.8333, 0.1247], ["N", 0.5, 0.3333, 0.1247], ["N", 0.6667, 0.6667, 0.1247], ["N", 0.8333, 1.0, 0.1247], ["N", 0.6667, 0.1667, 0.1247], ["N", 0.8333, 0.5, 0.1247], ["N", 0.0, 0.8333, 0.1247], ["N", 1.0, 0.3333, 0.1247], ["Ga", 0.1667, 0.6667, 0.1665], ["Ga", 0.3333, 1.0, 0.1665], ["Ga", 0.1667, 0.1667, 0.1665], ["Ga", 0.3333, 0.5, 0.1665], ["Ga", 0.5, 0.8333, 0.1665], ["Ga", 0.5, 0.3333, 0.1665], ["Ga", 0.6667, 0.6667, 0.1665], ["Ga", 0.8333, 1.0, 0.1665], ["Ga", 0.6667, 0.1667, 0.1665], ["Ga", 0.8333, 0.5, 0.1665], ["Ga", 0.0, 0.8333, 0.1665], ["Ga", 1.0, 0.3333, 0.1665], ["N", 0.0, 0.5, 0.1802], ["N", 0.1667, 0.8333, 0.1802], ["N", 0.0, 0.0, 0.1802], ["N", 0.1667, 0.3333, 0.1802], ["N", 0.3333, 0.6667, 0.1802], ["N", 0.3333, 0.1667, 0.1802], ["N", 0.5, 0.5, 0.1802], ["N", 0.6667, 0.8333, 0.1802], ["N", 0.5, 0.0, 0.1802], ["N", 0.6667, 0.3333, 0.1802], ["N", 0.8333, 0.6667, 0.1802], ["N", 0.8333, 0.1667, 0.1802], ["Ga", 0.0, 0.5, 0.222], ["Ga", 0.1667, 0.8333, 0.222], ["Ga", 0.0, 0.0, 0.222], ["Ga", 0.1667, 0.3333, 0.222], ["Ga", 0.3333, 0.6667, 0.222], ["Ga", 0.3333, 0.1667, 0.222], ["Ga", 0.5, 0.5, 0.222], ["Ga", 0.6667, 0.8333, 0.222], ["Ga", 0.5, 0.0, 0.222], ["Ga", 0.6667, 0.3333, 0.222], ["Ga", 0.8333, 0.6667, 0.222], ["Ga", 0.8333, 0.1667, 0.222], ["N", 0.1667, 0.6667, 0.2357], ["N", 0.3333, 1.0, 0.2357], ["N", 0.1667, 0.1667, 0.2357], ["N", 0.3333, 0.5, 0.2357], ["N", 0.5, 0.8333, 0.2357], ["N", 0.5, 0.3333, 0.2357], ["N", 0.6667, 0.6667, 0.2357], ["N", 0.8333, 1.0, 0.2357], ["N", 0.6667, 0.1667, 0.2357], ["N", 0.8333, 0.5, 0.2357], ["N", 0.0, 0.8333, 0.2357], ["N", 1.0, 0.3333, 0.2357], ["H", 0.3333, 1.0, 0.2575], ["H", 0.1667, 0.1667, 0.2575], ["H", 0.3333, 0.5, 0.2575], ["H", 0.5, 0.8333, 0.2575], ["H", 0.6667, 0.6667, 0.2575], ["H", 0.6667, 0.1667, 0.2575], ["H", 0.8333, 0.5, 0.2575], ["H", 0.0, 0.8333, 0.2575], ["H", 1.0, 0.3333, 0.2575], ["O", 0.1266, 0.3151, 0.9637], ["Ta", 0.1784, 0.6636, 0.934], ["O", 0.1639, 0.3096, 0.8535], ["O", 0.2302, 0.497, 0.746], ["O", 0.9703, 0.0026, 0.6384], ["O", 0.1527, 0.9012, 0.741], ["O", 0.1555, 0.0212, 0.6886], ["O", 0.3481, 0.705, 0.9611], ["O", 0.3743, 0.9462, 0.8566], ["O", 0.656, 0.8644, 0.8654], ["O", 0.1172, 0.3032, 0.639], ["O", 0.0826, 0.011, 0.9076], ["Ta", 0.4535, 0.024, 0.8191], ["Ta", 0.6551, 0.6421, 0.94], ["O", 0.1851, 0.3043, 0.9129], ["O", 0.4785, 0.8683, 0.8101], ["O", 0.6401, 0.7998, 0.9622], ["O", 0.7286, 0.5868, 0.9075], ["In", 0.91, 0.8774, 0.8312], ["Ta", 0.9584, 0.1325, 0.7276], ["O", 0.1974, 0.153, 0.8121], ["Ta", 0.499, 0.3675, 0.6622], ["O", 0.8342, 0.9572, 0.7382], ["Ta", 0.3164, 0.83, 0.659], ["O", 0.6565, 0.303, 0.9619], ["O", 0.8617, 0.4624, 0.8673], ["Ta", 0.4133, 0.1016, 0.8809], ["Ta", 0.5125, 0.3758, 0.7532], ["In", 0.3254, 0.0705, 0.7113], ["O", 0.3357, 0.3648, 0.6819], ["O", 0.4078, 0.5818, 0.8088], ["O", 0.1924, 0.7228, 0.6896], ["In", 0.756, 0.3233, 0.8336], ["O", 0.4578, 0.4402, 0.8418], ["O", 0.5031, 0.2365, 0.6913], ["O", 0.308, 0.992, 0.7975], ["O", 0.4448, 0.4588, 0.73], ["O", 0.0462, 0.69, 0.911], ["O", 0.9487, 0.8977, 0.7886], ["Ta", 0.8884, 0.6151, 0.8866], ["O", 0.5641, 0.7821, 0.7557], ["O", 0.9698, 0.1443, 0.6863], ["O", 0.4391, 0.3649, 0.7907], ["O", 0.8612, 0.6705, 0.6395], ["In", 0.6186, 0.1494, 0.6713], ["O", 0.2959, 0.1759, 0.8743], ["O", 0.6713, 0.8525, 0.6353], ["O", 0.1904, 0.8532, 0.6377], ["O", 0.7618, 0.1565, 0.8538], ["O", 0.5643, 0.7165, 0.9147], ["Ta", 0.783, 0.0438, 0.8781], ["In", 0.5239, 0.876, 0.7201], ["O", 0.8463, 0.1901, 0.9596], ["Ta", 0.7313, 0.2321, 0.7626], ["O", 0.8116, 0.6854, 0.962], ["O", 0.8222, 0.2954, 0.6848], ["Ta", 0.1234, 0.1731, 0.8849], ["Ta", 0.0292, 0.3246, 0.9326], ["O", 0.9497, 0.6862, 0.7053], ["O", 0.3778, 0.1836, 0.7499], ["O", 0.8293, 0.1547, 0.6399], ["O", 0.3103, 0.1378, 0.9603], ["Ta", 0.0694, 0.4581, 0.7754], ["O", 0.1252, 0.425, 0.692], ["Ta", 0.5922, 0.5288, 0.8126], ["Ta", 0.8247, 0.6743, 0.6778], ["O", 0.024, 0.9781, 0.9627], ["In", 0.5156, 0.7423, 0.837], ["In", 0.7489, 0.7933, 0.7677], ["O", 0.1416, 0.5046, 0.9135], ["Ta", 0.5165, 0.8374, 0.9344], ["Ta", 0.9803, 0.3364, 0.6638], ["O", 0.4857, 0.9932, 0.6398], ["O", 0.4239, 0.9615, 0.6927], ["O", 0.6946, 0.7367, 0.8176], ["O", 0.5164, 0.4996, 0.9604], ["O", 0.5288, 0.508, 0.6361], ["O", 0.9147, 0.2583, 0.7479], ["O", 0.7222, 0.4822, 0.8206], ["O", 0.5314, 0.1944, 0.8443], ["O", 0.9419, 0.0329, 0.8603], ["Ta", 0.2678, 0.3389, 0.8204], ["O", 0.3444, 0.213, 0.638], ["O", 0.3525, 0.7822, 0.9128], ["Ta", 0.3077, 0.4919, 0.709], ["O", 0.9919, 0.4705, 0.6386], ["O", 0.0503, 0.5159, 0.961], ["O", 0.6494, 0.5723, 0.7708], ["O", 0.026, 0.563, 0.7467], ["O", 0.4201, 0.6712, 0.6987], ["O", 0.1172, 0.1616, 0.7442], ["O", 0.1471, 0.3574, 0.7948], ["Ta", 0.1708, 0.9875, 0.9407], ["O", 0.3148, 0.7852, 0.742], ["O", 0.6274, 0.0761, 0.742], ["O", 0.5484, 0.0045, 0.9596], ["O", 0.3043, 0.9914, 0.9114], ["O", 0.9406, 0.1614, 0.9041], ["O", 0.6606, 0.0085, 0.9129], ["O", 0.8563, 0.3339, 0.9192], ["O", 0.1669, 0.8219, 0.9596], ["O", 0.6543, 0.5177, 0.6857], ["O", 0.1709, 0.6149, 0.796], ["In", 0.1687, 0.0403, 0.774], ["O", 0.6794, 0.9932, 0.6873], ["Ta", 0.7993, 0.9719, 0.6607], ["Ta", 0.128, 0.7306, 0.7266], ["Ta", 0.6907, 0.1989, 0.9359], ["O", 0.5737, 0.1964, 0.9049], ["O", 0.6289, 0.1608, 0.7975], ["O", 0.6247, 0.3126, 0.6405], ["O", 0.8849, 0.362, 0.7938], ["In", 0.1576, 0.1591, 0.6611], ["O", 0.8048, 0.8297, 0.6842], ["In", 0.3719, 0.6995, 0.7761], ["O", 0.9262, 0.7496, 0.8599], ["O", 0.3336, 0.6964, 0.6387], ["O", 0.6767, 0.3548, 0.7486]]}, "definitions": "The barrier for holes is the channel's valence edge less the insulator's, and that for electrons is the insulator's conduction edge less the channel's. By our own rule, the glass's valence edge passes over one filled level for every 20 anions, which in oxides usually puts it 0.2 to 0.7 eV under the highest, and with nitrogen can put it further. Its conduction edge passes over up to as many empty levels that are spread over fewer than ten atoms.", "run_times": ["r²SCAN and HSE06 on the channel's crystal (4 atoms): 11 s on 16 vCPUs (Intel Xeon).", "melt, quench and vibrations of the glass with PET-MAD, 6 runs (96 atoms): 2,368 to 2,606 s each on 4 vCPUs (AMD EPYC).", "r²SCAN relaxation of the glass in the DFT code, 6 runs (96 atoms): 243 to 528 s each on 16 vCPUs (AMD EPYC).", "levels of the glass in the DFT code, once with HSE06 and twice with dielectric-dependent PBE0, 6 runs (96 atoms): 219 to 619 s each on 16 vCPUs (AMD EPYC, Intel Xeon).", "melt and quench of the insulator on the channel with PET-MAD, 10 runs (286 atoms): 1,297 to 4,021 s each on 16 vCPUs (AMD EPYC).", "r²SCAN relaxation of the stack in the DFT code, 10 runs (376 atoms): 356 to 1,114 s each on 16 vCPUs (AMD EPYC, Intel Xeon)."]}